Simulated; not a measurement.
{"formula": "Cu2Au3Ga2", "space_group": "C2/m", "property": "Mössbauer parameters", "of": {"nucleus": "197Au"}, "method": {"name": "r²SCAN", "program": "dft", "known_error": "Those of linear gold(I) were 11 to 38% too small, and those of square-planar gold(III) up to 1.9 mm/s off, most of all where the measured one is near zero."}, "notes": ["Spin–orbit coupling is left out, which can move the gradients at and beside Au. In our tests it moved some heavy elements' by next to nothing, and Bi's in Bi₂Se₃ by over half."], "structure": {"cell": {"a": 11.216, "b": 3.205, "c": 6.355, "beta": 108.37}, "sites": [["Cu", "4i", 0.4264, 0, 0.2863], ["Au", "2a", 0, 0, 0], ["Au", "4i", 0.2756, 0, 0.8233], ["Ga", "4i", 0.1156, 0, 0.4275]], "relaxed_in": "r²SCAN", "starting_structure": "a calculated one from the Alexandria database"}, "values": {"sites": {"Au1": {"isomer_shift_mm_per_s": null, "quadrupole_splitting_mm_per_s": -0.56, "Vzz_1e21_V_per_m2": -5.3, "asymmetry": 0.01, "Vzz_axis": "towards a neighbouring Ga"}, "Au2": {"isomer_shift_mm_per_s": null, "quadrupole_splitting_mm_per_s": -1.19, "Vzz_1e21_V_per_m2": -11.0, "asymmetry": 0.38, "Vzz_axis": "at 18° to its shortest bond (to Ga)"}}}, "ground_state": {"method": "r²SCAN", "program": "dft", "energy_above_hull_meV_per_atom": 63, "magnetic_order": "none"}, "notes_on_the_results": {"notes": ["The parameters are for atoms at rest. Velocities are for the γ ray of 77.3 keV. The splitting has the sign of eQVzz, for the ground level's tabulated quadrupole moment Q of +547 mb (Stone, IAEA, INDC(NDS)-0833, 2021). A site's number counts its element's sites in the structure's order.", "At Au1 the isomer shift comes out as +1.04 mm/s.", "At Au2 the isomer shift comes out as +1.44 mm/s.", "By Löwdin's projections in the DFT code, Au1's d orbitals hold 9.70 electrons, and dxy + dx²−y² − (dxz + dyz)/2 − dz² is +0.08, with z along the axis of Vzz; Au2's d orbitals hold 9.69 electrons, and dxy + dx²−y² − (dxz + dyz)/2 − dz² is +0.02, with z along the axis of Vzz. These counts move charge from anions to cations, so they compare only between sites with like neighbours, and to about 0.03 electron. A positive imbalance makes Vzz more positive, but uneven p orbitals, which aren't counted, often outweigh it.", "The isomer shift is against a source in Pt, from the density at the nucleus by a straight line that is fitted to the measured shifts of 12 sites. It misses those by nearly a fifth of their range, so the shift isn't given as a value."]}, "run_times": {"this_property": ["r²SCAN single point with electric field gradients (7 atoms, 3,900 k-points): 60 s on 16 vCPUs (Intel Xeon).", "r²SCAN single point with electric field gradients on a coarser k-mesh as a check (7 atoms, 1,760 k-points): 2.2 min on 4 vCPUs (Intel Xeon).", "r²SCAN single point (7 atoms, 864 k-points): 15 s on 16 vCPUs (AMD EPYC).", "Together these used 29 vCPU-minutes."]}}